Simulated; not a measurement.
{"formula": "RbEuPO4", "space_group": "Pnma", "property": "lattice thermal conductivity", "of": {"temperature_K": 300}, "method": {"name": "harmonic phonons by finite displacements in r²SCAN", "program": "Our DFT code for the forces and phonopy 4.13 for the interpolation, with our own scripts for the force constants and sums", "known_error": "In our tests of r²SCAN, 11 of 136 crystals with a measured structure had an imaginary mode, and in 7 crystals whose lowest mode was at 20i to 73i cm⁻¹, VASP's lay within 9 cm⁻¹ of it."}, "notes": ["The remaining notes are on the crystal's structure and ground state.", "r²SCAN can make the volume of a compound of divalent Eu 5% too small.", "r²SCAN puts europium's filled 4f states too high, so the real gap may be much wider than r²SCAN's.", "r²SCAN can choose the wrong magnetic order, or give one to a crystal that really has none."], "caution": "Some of these results are doubtful; see the notes after them.", "structure": {"cell": {"a": 7.511, "b": 5.595, "c": 9.776}, "sites": [["Rb", "4c", 0.1483, 0.25, 0.0852], ["Eu", "4c", 0.0019, 0.25, 0.693], ["P", "4c", 0.2217, 0.25, 0.4151], ["O", "4c", 0.0168, 0.25, 0.4235], ["O", "4c", 0.2981, 0.25, 0.5628], ["O", "8d", 0.2161, 0.5226, 0.8383]], "relaxed_in": "r²SCAN", "starting_structure": "a calculated one from the Materials Project"}, "values": {"conductivity_W_per_m_K": null}, "ground_state": {"method": "r²SCAN", "program": "our DFT code", "energy_above_hull_meV_per_atom": 0, "magnetic_order": "ferromagnetic", "kind_of_order_is_decided_in_this_method": false}, "notes_on_the_results": {"notes": ["No conductivity was calculated, since the Boltzmann equation needs every phonon to be real.", "There are imaginary modes at 4 of the 8 wavevectors that were calculated. The lowest calculated mode is 55i cm⁻¹ at Γ. It has 65% of its kinetic energy on O and 26% on Eu, and moves the atoms mostly along b. O moves furthest. So the crystal would distort at 0 K, unless zero-point motion prevents it. Heat can make such a structure stable, which harmonic phonons can't show.", "The remaining notes are on the crystal's structure and ground state.", "The magnetic order is undecided, since the lowest states are too close to rank with confidence.", "The gap depends on the order: in r²SCAN and on the same k-points, another state, with opposed spins and no net moment, has a gap that is 0.18 eV wider."]}, "run_times": {"this_property": ["Our DFT code, r²SCAN single point, 110 runs (spin-polarised): from 19 s (28 atoms, 64 k-points) to 3.9 min (56 atoms, 32 k-points) on 16 vCPUs, summing to 2.6 h.", "Our DFT code, PBEsol+U single point (28 atoms, 24 k-points, spin-polarised): 14 s on 4 vCPUs (AMD EPYC).", "Our DFT code, PBEsol+U single point (28 atoms, 96 k-points, spin-polarised): 14 s on 16 vCPUs (AMD EPYC).", "Our DFT code, PBEsol+U relaxation (28 atoms, 24 k-points, spin-polarised, 6 steps): 14 s on 16 vCPUs (AMD EPYC).", "Our DFT code, PBEsol+U single point with band energies, 2 runs (28 atoms, 96 k-points, spin-polarised): 27 s (bands at 57 k-points) and 33 s (bands at 14 k-points) on 16 vCPUs (AMD EPYC).", "Our DFT code, PBEsol+U DFPT permittivity and Born charges with their ground state (28 atoms, 24 k-points, further k-points of its own for the field's response, spin-polarised): 55 s on 16 vCPUs (AMD EPYC).", "phonopy, phonon spectrum and thermal properties from given force constants (28 atoms): 12 s on 4 vCPUs (Intel Xeon).", "phonopy, phonon density of states from given force constants (28 atoms): 2 s on 4 vCPUs (Intel Xeon).", "Together these used 43 vCPU-hours."]}}